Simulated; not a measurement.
{"material": "amorphous SiO₂/largely crystalline HfO₂ with an oxide layer of Mg, at 10.9×10¹⁴ cations/cm²", "family": "thinner and thicker dipole layers between amorphous silica and largely crystalline hafnia", "design": {"dopant": "Mg", "codopant": null, "share": 50, "cations": 12}, "added_cations_1e14_per_cm2": {"Mg": 10.88}, "method": "Learned potentials made this structure. NEP89 quenched the two films, and PET-MAD relaxed them, and then, with every mass set to 25 u, melted the middle of the stack at 5000 K, held it at 3200 K for 4.5 ps, cooled it to 1400 K in 9 ps and then to 100 K, and relaxed it. r²SCAN at 500 eV (PAW, Γ point, dipole correction) then relaxed it for up to 12 steps, towards 0.12 eV/Å. Atoms tagged 0 stayed where the potentials put them, and those tagged 2 moved as one body. The undoped stacks' and crystalline oxides' values were calculated beforehand in the DFT code, with the same PAW files. A threshold shift is the vacuum step of a blank, which is the same stack with a layer of HfO₂, less this stack's. The blank's layer has as many cations as this one. What HSE06 adds to the blank is taken from a blank with eight. No cell was tested for whether bonds still join the silica to the hafnia.", "check_against_measurements": "At this dose the method failed its check. With La, Al and Y, mean shifts from the blank were 0.37 V off, where predicting no shift gives 0.29, though the three came out in the measured order. From the stack with no layer, which wasn't the check's zero, they were 0.20 V off. The measured values were interpolated or scaled from other doses, and the other elements and quantities are unchecked at this one. Measured with Mg alone, in other stacks: −0.2 V (Ritzenthaler et al., ICICDT 2015) and −0.5 V (Sato et al., VLSI Symposium 2008), both at unknown doses.", "limits": "There is no silicon channel, gate metal or fixed charge, and the layer was put at the interface by hand. The potentials have no explicit long-range electrostatics. PET-MAD's energies favour large dipoles more than r²SCAN's do, so it probably exaggerates differences between layers. The slab's free faces can set its gap. The melt's height is fixed by an assumed volume for each oxide, which the added thickness mostly repeats.", "note": "This is one small glass. Its step scatters from glass to glass by 0.6 to 1.2 V, depending on the layer, so only the mean of many is a prediction. A state's shares are as the DFT code divides it among the atoms, and another division would give other shares.", "zero_of_the_shifts": "The blank only adds HfO₂ to HfO₂, which should shift nothing, yet its vacuum step lies 0.41 ± 0.05 V from that of the stack with no layer, for an unknown cause. So the zero of these shifts is unsure by about that much, and those from the blank were mostly more negative than the measured ones.", "threshold_shift_of_all_cells_V": {"mean": -0.498, "standard_error": 0.091, "cells": 128, "mean_from_the_stack_with_no_layer": -0.088}, "r2SCAN": {"vacuum_step_hafnia_less_silica_eV": -0.963, "slab_gap_eV": 4.286, "highest_filled_state_shares": {"O": 0.95, "Si": 0.04, "Hf": 0.0, "Mg": 0.01}, "lowest_empty_state_shares": {"O": 0.58, "Si": 0.08, "Hf": 0.2, "Mg": 0.14}, "threshold_shift_V": -0.094, "largest_force_left_eV_per_angstrom": 1.413, "dopants": {"Mg": {"effective_coordination_number": 4.26, "oxygen_bond_angstrom": 2.052, "share_of_its_oxygens_on_Si": 0.5, "share_of_its_oxygens_on_Hf": 0.68}}, "Si_O_Si_bridges": 39, "oxygens_on_one_Si": 18, "O_O_bonds": 0}, "structure_from_the_learned_potentials": {"cell_angstrom": [10.5, 10.5, 29.0], "elements": "O Si O O Si O O O Si O O O Si Si O O Si O O Si Si Si O O O O O O O Si Si O O Si O Si Si O Si O O O O O O O Si O O Si O Si O Si O Si O O O Si O O O Si O O Si Si O O O O O O Hf O O Hf O Hf O Hf O O Hf O O O O O O Hf O O Hf Hf O O Hf O Hf O O O O O O Hf Hf Hf O Hf O Hf Hf O Hf O O O O Hf O O O Hf Hf O O Hf O O O Hf O O Hf O O O Hf O O O O Mg Mg O O Mg Mg O O O Mg Mg O O Mg O Mg Mg O Mg O Mg O Mg", "tags": "111010011110011110000000011011011100110100001000111110100110100100001011222122221211212122112121111122112111112221121122112212211222121112221221111111111111111111111111", "positions_angstrom": [[0.504, 8.998, 15.639], [1.388, 7.659, 16.008], [5.953, 6.145, 9.36], [5.727, 4.44, 7.505], [6.664, 10.219, 13.99], [9.86, 3.636, 6.106], [4.069, 10.345, 7.844], [7.467, 8.147, 10.637], [1.478, 2.815, 11.598], [5.612, 0.889, 9.505], [6.295, 1.358, 13.94], [3.89, 1.062, 5.502], [5.192, 7.603, 6.29], [5.939, 2.18, 12.538], [0.539, 5.58, 10.468], [3.175, 5.858, 9.45], [1.584, 6.374, 9.531], [2.062, 2.992, 5.854], [9.553, 6.292, 6.264], [6.739, 4.906, 8.663], [4.602, 10.347, 6.299], [10.162, 10.208, 6.732], [0.714, 2.523, 8.042], [4.682, 3.587, 5.418], [3.867, 2.398, 7.76], [9.977, 1.357, 13.65], [2.102, 1.492, 12.384], [0.279, 1.008, 5.934], [8.776, 2.037, 9.342], [8.641, 8.745, 9.68], [3.622, 2.554, 6.141], [1.841, 7.824, 10.275], [5.531, 3.701, 12.829], [10.467, 2.357, 14.802], [6.201, 0.14, 6.467], [4.479, 6.776, 9.133], [3.138, 8.158, 11.22], [0.517, 1.963, 10.503], [4.22, 1.172, 8.786], [3.058, 1.088, 9.942], [7.399, 4.626, 5.53], [4.439, 8.884, 5.592], [8.222, 4.952, 7.977], [5.248, 6.187, 5.495], [2.723, 3.766, 11.326], [1.017, 6.368, 7.971], [5.783, 4.693, 5.913], [9.318, 7.638, 8.599], [9.353, 6.012, 12.638], [10.031, 4.966, 11.621], [4.729, 1.267, 11.995], [3.267, 0.771, 11.522], [3.137, 9.666, 11.778], [8.778, 4.847, 6.43], [7.358, 2.039, 11.648], [7.301, 9.563, 6.969], [8.658, 9.953, 6.19], [0.397, 3.797, 12.384], [7.752, 9.738, 12.935], [10.303, 7.266, 7.355], [6.675, 3.694, 9.726], [10.142, 0.188, 8.286], [4.367, 7.405, 7.66], [7.935, 2.945, 10.382], [7.586, 9.566, 8.572], [0.325, 8.695, 6.701], [10.347, 1.604, 9.053], [0.586, 2.57, 6.426], [8.846, 4.167, 10.875], [6.732, 8.081, 6.567], [9.506, 9.721, 10.6], [4.455, 8.097, 10.156], [8.724, 9.372, 21.568], [5.225, 6.649, 21.767], [1.726, 8.123, 23.153], [6.762, 8.096, 18.955], [3.467, 1.728, 23.577], [10.472, 0.287, 22.047], [5.218, 4.12, 21.57], [10.472, 5.536, 22.054], [2.86, 7.928, 15.442], [5.227, 8.123, 23.158], [3.473, 5.28, 19.917], [8.617, 7.67, 14.667], [6.973, 0.285, 22.054], [3.551, 8.134, 19.117], [6.971, 1.725, 23.582], [7.042, 5.408, 19.998], [10.475, 9.418, 23.52], [1.723, 6.649, 21.765], [5.666, 7.53, 15.994], [8.609, 4.204, 19.502], [1.722, 1.399, 21.761], [9.53, 3.652, 15.147], [8.719, 2.872, 23.158], [1.653, 8.995, 19.407], [3.417, 0.06, 19.901], [3.873, 5.293, 14.449], [7.133, 1.396, 18.351], [6.898, 2.922, 19.576], [1.719, 2.871, 23.154], [6.978, 9.419, 23.53], [2.417, 4.857, 17.343], [8.71, 10.468, 17.889], [3.475, 6.979, 23.577], [1.633, 10.297, 17.862], [1.495, 3.026, 14.821], [5.279, 4.342, 19.48], [0.035, 1.221, 18.193], [5.201, 9.284, 19.447], [10.472, 1.724, 23.578], [3.473, 5.536, 22.052], [8.724, 6.649, 21.766], [2.206, 4.74, 15.448], [3.312, 1.281, 18.223], [8.722, 1.402, 21.765], [8.923, 9.097, 15.865], [10.345, 8.041, 19.609], [3.477, 9.421, 23.528], [10.476, 6.976, 23.581], [9.036, 2.586, 18.262], [8.595, 9.06, 19.379], [5.23, 9.37, 21.572], [5.223, 1.398, 21.768], [8.598, 5.272, 17.802], [8.726, 8.123, 23.155], [6.972, 5.534, 22.055], [10.476, 5.094, 19.78], [6.709, 2.313, 16.679], [3.472, 0.285, 22.051], [6.963, 4.167, 23.532], [1.729, 9.37, 21.567], [5.325, 5.638, 17.933], [5.219, 2.873, 23.156], [7.03, 10.482, 19.965], [10.469, 0.084, 19.894], [6.905, 6.576, 17.154], [8.714, 4.122, 21.574], [6.977, 6.975, 23.582], [1.72, 4.12, 21.571], [4.612, 7.604, 14.294], [10.465, 4.167, 23.528], [3.468, 4.17, 23.528], [3.461, 1.034, 16.239], [4.346, 2.83, 18.678], [9.255, 5.729, 14.624], [10.19, 6.525, 18.324], [6.074, 6.712, 13.279], [1.578, 2.365, 18.69], [7.796, 7.586, 12.615], [5.418, 1.017, 15.934], [7.203, 10.158, 15.533], [0.144, 1.289, 16.127], [5.347, 0.242, 17.998], [3.837, 4.937, 12.357], [6.05, 9.533, 9.932], [3.41, 7.087, 12.396], [0.768, 6.246, 15.365], [8.118, 3.686, 16.451], [5.229, 9.474, 13.937], [1.83, 4.183, 19.454], [3.418, 6.383, 18.18], [1.41, 7.433, 17.647], [1.781, 0.095, 15.823], [8.77, 7.881, 17.434], [5.984, 4.999, 14.226], [7.318, 5.267, 15.588], [9.196, 0.386, 12.146]]}, "structure_after_r2SCAN": {"cell_angstrom": [10.5, 10.5, 29.0], "elements": "O Si O O Si O O O Si O O O Si Si O O Si O O Si Si Si O O O O O O O Si Si O O Si O Si Si O Si O O O O O O O Si O O Si O Si O Si O Si O O O Si O O O Si O O Si Si O O O O O O Hf O O Hf O Hf O Hf O O Hf O O O O O O Hf O O Hf Hf O O Hf O Hf O O O O O O Hf Hf Hf O Hf O Hf Hf O Hf O O O O Hf O O O Hf Hf O O Hf O O O Hf O O Hf O O O Hf O O O O Mg Mg O O Mg Mg O O O Mg Mg O O Mg O Mg Mg O Mg O Mg O Mg", "tags": "111010011110011110000000011011011100110100001000111110100110100100001011222122221211212122112121111122112111112221121122112212211222121112221221111111111111111111111111", "positions_angstrom": [[0.478, 8.719, 15.282], [1.495, 7.486, 15.646], [5.96, 6.155, 9.355], [5.727, 4.44, 7.505], [6.892, 9.803, 13.872], [9.86, 3.636, 6.106], [4.069, 10.345, 7.844], [7.452, 8.19, 10.669], [1.61, 2.757, 11.515], [5.641, 0.96, 9.454], [6.455, 0.902, 13.766], [3.89, 1.062, 5.502], [5.192, 7.603, 6.29], [5.973, 1.812, 12.46], [0.532, 5.423, 10.348], [3.189, 5.825, 9.405], [1.588, 6.292, 9.498], [2.062, 2.992, 5.854], [9.553, 6.292, 6.264], [6.739, 4.906, 8.663], [4.602, 10.347, 6.299], [10.162, 10.208, 6.732], [0.714, 2.523, 8.042], [4.682, 3.587, 5.418], [3.867, 2.398, 7.76], [10.139, 1.337, 13.455], [2.196, 1.433, 12.32], [0.279, 1.008, 5.934], [8.778, 2.038, 9.268], [8.631, 8.729, 9.666], [3.622, 2.554, 6.141], [1.775, 7.722, 10.275], [5.469, 3.271, 12.848], [10.848, 2.093, 14.662], [6.201, 0.14, 6.467], [4.479, 6.776, 9.133], [3.079, 8.036, 11.202], [0.554, 1.935, 10.488], [4.22, 1.172, 8.786], [3.061, 0.917, 9.917], [7.399, 4.626, 5.53], [4.439, 8.884, 5.592], [8.222, 4.952, 7.977], [5.248, 6.187, 5.495], [2.88, 3.631, 11.115], [1.017, 6.368, 7.971], [5.783, 4.693, 5.913], [9.318, 7.638, 8.599], [9.429, 5.915, 12.55], [10.12, 4.837, 11.578], [4.803, 0.837, 11.908], [3.261, 0.573, 11.486], [2.955, 9.509, 11.831], [8.778, 4.847, 6.43], [7.345, 1.819, 11.529], [7.301, 9.563, 6.969], [8.658, 9.953, 6.19], [0.637, 3.811, 12.365], [8.374, 9.375, 13.273], [10.303, 7.266, 7.355], [6.722, 3.739, 9.779], [10.142, 0.188, 8.286], [4.367, 7.405, 7.66], [7.928, 2.846, 10.374], [7.586, 9.566, 8.572], [0.325, 8.695, 6.701], [10.347, 1.604, 9.053], [0.586, 2.57, 6.426], [8.914, 3.927, 11.027], [6.732, 8.081, 6.567], [9.57, 9.662, 10.536], [4.408, 8.09, 10.155], [9.014, 8.904, 21.252], [5.515, 6.181, 21.451], [2.016, 7.655, 22.836], [7.005, 7.683, 18.57], [3.757, 1.259, 23.26], [10.762, -0.181, 21.73], [5.508, 3.652, 21.254], [10.762, 5.068, 21.737], [2.876, 8.029, 15.01], [5.517, 7.654, 22.841], [3.786, 4.842, 19.596], [8.373, 7.124, 14.82], [7.263, -0.183, 21.738], [3.845, 7.691, 18.763], [7.261, 1.257, 23.266], [7.328, 4.984, 19.695], [10.765, 8.95, 23.204], [2.013, 6.18, 21.449], [5.629, 7.002, 15.745], [8.899, 3.811, 19.19], [2.012, 0.931, 21.444], [10.077, 3.469, 15.172], [9.009, 2.404, 22.841], [1.955, 8.56, 19.069], [3.67, -0.397, 19.593], [3.874, 5.088, 14.333], [7.444, 0.977, 18.096], [7.188, 2.497, 19.301], [2.009, 2.403, 22.838], [7.268, 8.95, 23.214], [2.492, 4.57, 17.115], [8.994, 10.048, 17.523], [3.764, 6.511, 23.26], [1.921, 9.884, 17.54], [1.903, 2.635, 14.589], [5.582, 3.895, 19.157], [0.349, 0.8, 17.878], [5.485, 8.857, 19.135], [10.761, 1.256, 23.262], [3.763, 5.068, 21.735], [9.014, 6.181, 21.45], [2.206, 4.458, 15.223], [3.582, 0.862, 17.933], [9.012, 0.934, 21.448], [8.971, 8.773, 15.647], [10.67, 7.586, 19.34], [3.767, 8.953, 23.212], [10.766, 6.508, 23.265], [9.344, 2.159, 18.019], [8.933, 8.627, 19.066], [5.52, 8.901, 21.255], [5.513, 0.93, 21.452], [8.85, 4.894, 17.484], [9.016, 7.654, 22.838], [7.262, 5.066, 21.739], [10.756, 4.685, 19.469], [7.046, 1.916, 16.432], [3.762, -0.183, 21.734], [7.252, 3.699, 23.215], [2.019, 8.902, 21.251], [5.681, 5.154, 17.593], [5.509, 2.405, 22.84], [7.349, 10.022, 19.653], [10.705, -0.381, 19.558], [7.198, 6.217, 16.758], [9.003, 3.653, 21.257], [7.267, 6.507, 23.266], [2.009, 3.652, 21.255], [4.669, 7.247, 14.043], [10.755, 3.699, 23.211], [3.758, 3.702, 23.212], [3.752, 0.625, 15.963], [4.608, 2.439, 18.3], [9.371, 5.39, 14.488], [10.508, 6.121, 17.994], [5.994, 6.154, 12.976], [1.857, 1.944, 18.423], [7.747, 7.22, 12.539], [5.686, 0.684, 15.786], [7.076, 9.701, 15.508], [0.517, 0.925, 15.849], [5.61, -0.116, 17.777], [4.017, 4.75, 12.212], [6.033, 9.584, 9.954], [3.394, 6.876, 12.267], [0.923, 6.06, 15.019], [8.413, 3.286, 16.2], [5.64, 8.894, 13.347], [2.105, 3.788, 19.126], [3.816, 5.93, 17.856], [1.634, 7.197, 17.256], [2.152, -0.429, 15.484], [9.074, 7.51, 17.226], [5.975, 4.6, 14.183], [7.504, 4.75, 15.295], [9.486, 0.137, 12.161]]}, "run_times": ["melt and quench of 2 cells with the learned potential PET-MAD, 64 runs (168 atoms): 2,048 to 5,435 s each on 4 vCPUs (AMD EPYC, Intel Xeon).", "r²SCAN relaxation, 128 runs (168 atoms): 111 to 1,016 s each on 16 vCPUs (AMD EPYC, Intel Xeon).", "HSE06 single point, 4 runs (168 atoms): 385 to 671 s each on 16 vCPUs (AMD EPYC, Intel Xeon)."]}